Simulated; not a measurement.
{"formula": "Y3Ir2PdIn2Sn", "space_group": "Amm2", "property": "Bader charges", "method": {"name": "r²SCAN, with Bader's analysis of the density", "program": "our DFT code", "known_error": "In our tests on over 100 crystals, our DFT code's and VASP's mean charges of an element differed by 0.01 e in the median, and by about 0.3 e at most, in perchlorates, where our DFT code's match a calculation with all the electrons."}, "notes": ["A Bader charge is not an oxidation state: in a salt it's usually smaller, and in an alloy it also counts how the atoms share the space.", "Our own script averages the atoms' charges, and gives any maximum of the density on a bond between two like atoms of a non-metal or metalloid to those atoms.", "Electrons between the atoms, as in an electride, count as an atom's unless the density has a maximum there.", "The values leave out spin–orbit coupling."], "values": {"mean_charges_e": {"Y": 1.71, "Ir": -1.92, "Pd": -1.19, "In": -0.01, "Sn": -0.08}, "mean_basin_volumes_Å3": {"Y": 15.1, "Ir": 28.7, "Pd": 22.2, "In": 21.8, "Sn": 23.0}}, "structure": {"cell": {"a": 3.872, "b": 13.085, "c": 7.558}, "sites": [["Y", "2a", 0, 0, 0], ["Y", "4d", 0, 0.206, 0.3831], ["Ir", "4e", 0.5, 0.1646, 0.0916], ["Pd", "2a", 0, 0, 0.585], ["In", "4e", 0.5, 0.1303, 0.719], ["Sn", "2b", 0.5, 0, 0.3298]], "relaxed_in": "r²SCAN", "starting_structure": "a calculated one from the Open Quantum Materials Database"}, "ground_state": {"method": "r²SCAN", "program": "our DFT code", "energy_above_hull_meV_per_atom": 8, "magnetic_order": "none"}, "run_times": {"this_property": ["Our DFT code, r²SCAN single point with Bader charges (9 atoms, 480 k-points): 53 s on 4 vCPUs (AMD EPYC)."]}}